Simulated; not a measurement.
{"formula": "LiY2OsO6", "space_group": "P2_1/c", "property": "relaxed structure and formation energy", "method": {"name": "r²SCAN", "program": "dft", "known_error": "On oxides and halides in our tests, it missed measured formation enthalpies by 0.07 eV per atom and volumes by 1% on average. Its competing phases and elements may have used any of our builds. Put on one zero, their energies agreed within 0.13 meV per atom in nine of ten, but about one magnetic run in fifty ended in another state."}, "notes": ["A learned potential took the relaxation's first steps, and DFT finished it. No distortion of lower symmetry was looked for, except any that an order of spins or orbitals brings, so the crystal may be unstable against one.", "The values with spin–orbit coupling rest on a further run, with no atom moved and the spins started along c. All the others leave it out.", "The hull is built from a list of measured and predicted phases of these elements, in the same method. Most of those were relaxed by a learned potential and then loosely by DFT, which in a few left the potential's cell as it was.", "In our tests the cohesive energies of 22 transition metals missed by 0.4 eV per atom on average, and a compound carries its elements' errors in proportion.", "A label such as O1 counts that element's sites, in the structure's order.", "The formation energy is relative to bcc Li, hcp Y (ferromagnetic in r²SCAN, unlike the real metal; the moments lower that metal by about 40 meV per Y atom), hcp Os and O₂ molecules.", "Our list of phases has no other structure of this formula, so none was compared.", "A non-collinear magnetic order, of which none was calculated, may be lower.", "Its gap is called direct or indirect in the zone of the magnetic cell, which is twice as large as the crystal's primitive cell and folds its bands.", "With spin–orbit coupling a gap in r²SCAN is usually too narrow, so it needn't be nearer the real one than the gap without.", "The magnetic orders were compared without spin–orbit coupling, which is strong on Os, and can change which is lowest.", "r²SCAN can choose the wrong magnetic order, or give one to a crystal that really has none."], "caution": "Some of these results are doubtful; see the notes after them.", "values": {"formation_energy_eV_per_atom": -2.732, "energy_above_hull_meV_per_atom": 0, "cohesive_energy_eV_per_atom": 6.23, "band_gap_eV": 1.23, "gap_is_direct": true, "least_direct_gap_eV": 1.23, "density_g_per_cm3": 6.87, "volume_Å3_per_atom": 11.39, "magnetic_order": "antiferromagnetic", "kind_of_order_is_decided_in_this_method": true, "net_moment_μB_per_formula_unit": 0.0, "formation_energy_with_spin_orbit_eV_per_atom": -2.733, "band_gap_with_spin_orbit_eV": 1.1, "dimensions_of_bonding": 3, "is_polar": false, "nearest_neighbours_Å": {"Os–O": 1.96, "Li–O": 2.07, "Y–O": 2.23}, "neighbours": {"Li": "6 O (2 at 2.07, 2 at 2.12 and 2 at 2.13 Å) [LiO₆ octahedron, angles 86 to 94°]", "Y": "8 O at 2.23 to 2.73 Å [1 more O at 3.23 Å]", "Os": "6 O (4 at 1.96 and 2 at 1.97 Å) [OsO₆ octahedron]", "O1": "1 Os at 1.96 Å, 1 Li at 2.12 Å and 3 Y (1 at 2.28, 1 at 2.50 and 1 at 2.62 Å)", "O2": "1 Os at 1.97 Å, 1 Li at 2.13 Å and 3 Y (1 at 2.29, 1 at 2.47 and 1 at 2.73 Å)", "O3": "1 Os at 1.96 Å, 1 Li at 2.07 Å and 2 Y at 2.23 and 2.27 Å"}, "shortest_distances_of_other_pairs_Å": {"Li–Y": 3.05, "Y–Os": 3.08, "Y–Y": 3.73, "Li–Os": 3.79}, "lowest_mixture_of_other_formulas": [{"formula": "Y3OsO7", "space_group": "C222_1", "share_of_atoms": 0.733, "formation_energy_eV_per_atom": -3.063, "structure_is_from": "Alexandria"}, {"formula": "Li3OsO4", "space_group": "P-1", "share_of_atoms": 0.267, "formation_energy_eV_per_atom": -1.806, "structure_is_from": "our own calculations"}], "energy_above_that_mixture_meV_per_atom": -4}, "structure": {"cell": {"a": 5.278, "b": 5.688, "c": 9.164, "beta": 124.12}, "sites": [["Li", "2a", 0, 0, 0], ["Y", "4e", 0.2256, 0.0774, 0.7475], ["Os", "2d", 0.5, 0, 0.5], ["O", "4e", 0.1404, 0.1817, 0.4448], ["O", "4e", 0.2623, 0.706, 0.4359], ["O", "4e", 0.3761, 0.0455, 0.2563]], "relaxed_in": "r²SCAN", "before_relaxation": {"source": "a calculated one from the Open Quantum Materials Database", "space_group": "P2_1/c", "cell": {"a": 5.283, "b": 5.707, "c": 9.173, "beta": 124.28}, "sites": [["Li", "2a", 0, 0, 0], ["Y", "4e", 0.2262, 0.0787, 0.7481], ["Os", "2d", 0.5, 0, 0.5], ["O", "4e", 0.1373, 0.1831, 0.4444], ["O", "4e", 0.2636, 0.7036, 0.4376], ["O", "4e", 0.3734, 0.0436, 0.2539]]}}, "notes_on_the_results": {"notes": ["Through its 6 O, Li shares faces with 2 Y, edges with 4 Y, and corners with 2 Y and 6 Os. Through its 8 O, Y shares faces with 1 Li and 1 Os, edges with 2 Li, 4 Y and 2 Os, and corners with 1 Li, 6 Y and 1 Os. Through its 6 O, Os shares faces with 2 Y, edges with 4 Y, and corners with 6 Li and 2 Y.", "The relaxed crystal is itself among the listed phases, one built by analogy with a form of LiSm₂OsO₆.", "Its band edges weren't searched for again with spin–orbit coupling, so its gap with that may be too wide.", "Without a U, the gap in r²SCAN of a compound with moments on an open d shell can be several times too narrow."]}, "run_times": {"relaxation_and_ground_state": ["The learned potential PET-MAD, first guess at the structure, which DFT may not use (20 atoms): 15 s on 4 vCPUs (AMD EPYC).", "r²SCAN single point, 2 runs (20 atoms): 25 s (90 k-points, light settings) and 37 s (48 k-points, spin-polarised) on 4 vCPUs (Intel Xeon).", "r²SCAN single point, 14 runs (spin-polarised): from 10 s (20 atoms, 96 k-points, light settings) to 79 s (40 atoms, 96 k-points) on 16 vCPUs, summing to 7.6 min.", "r²SCAN relaxation (20 atoms, 90 k-points, spin-polarised, 5 steps): 16 s on 16 vCPUs (Intel Xeon).", "r²SCAN single point with band energies, 4 runs (40 atoms, spin-polarised): from 39 s (16 k-points, bands at 13 k-points) to 4.2 min (96 k-points, bands at 115 k-points) on 16 vCPUs (Intel Xeon), summing to 9.8 min.", "r²SCAN+SOC single point with band energies (40 atoms, 16 k-points, bands at 13 k-points): 65 s on 16 vCPUs (Intel Xeon).", "Together these used 5.1 vCPU-hours."]}}